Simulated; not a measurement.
{"film": "amorphous In–Hf–Zn oxide (In:Hf:Zn = 3:1:2)", "defect": "an oxygen vacancy", "series": "Oxygen vacancies in amorphous In–Hf–Zn oxide (In:Hf:Zn = 3:1:2), from site to site", "method": "Plane-wave PAW DFT in our DFT code, at the one k-point (¼, ¼, ¼) and at the film's own fixed lattice. r²SCAN found the structures, with the middle of a smooth cutoff at 330 eV in the searches and then at 540 eV. HSE06, DD-PBE0 and HISS are single points at those structures, at 510 eV. DD-PBE0 has 1/ε∞ = 0.251 of exact exchange, by the film's calculated ε∞, and HISS is a double range-separated hybrid. An even number of electrons was relaxed without spin, and then tested for a lower magnetic state in r²SCAN, but in the hybrids only at saddles with a narrow gap. \"HSE06, relaxed\" is no single point, but has each structure converged again in HSE06. At each charge DFT relaxed starting structures about the site, and for a full shell that stayed there a learned potential proposed more. The lowest form at the site was taken, which needn't be the lowest in the cell. Where hops were searched, it then settled, step by step, into any lower minimum that it reaches with its electrons kept, either over less than 0.2 eV or, if that minimum is no hop away, by a way no higher than its lowest hop. Values are for the settled form unless they say otherwise. A vacancy lies at that O site of the perfect film which is left over when all O are matched to those by the least movement, so it can move while trapped electrons stay on some of the same metals. An ionised one often settles at another site, and its main level then includes that move. Annealing, which wasn't done, would let an ionised one find lower sites and the glass close up further about it, and so raise its levels. Where no other start held two electrons, some moved metals or an O by 1 to 3 Å to make room for them, and how fast such a form arises is unknown. A formation energy has the Fermi level at the conduction edge, counts O from ½O₂ and H from ½H₂ at rest, and has Kumagai and Oba's correction for a charge's images. A level (q/q′) is the Fermi level at which those charges tie. Levels are counted from the same method's conduction edge in the perfect cell, with its atoms at rest, so a negative one is in the gap and a positive one in the band. That edge is at Γ, from a 2×2×2 mesh. Electrons that spread over more than a quarter of the atoms are the band's, and give no value. Atoms' shares and charges, lengths and harmonic wavenumbers are r²SCAN's. A free energy adds the ideal gas and three modes for each atom that comes or goes, and no other change in the film's vibrations or edges. To see whether the glass itself had relaxed, each full shell's form was undone, with any missing O put back in the best of up to 25 holes. A form one hop away wasn't, and may include such a gain. It's the end of one of the lowest few hops, and others may end lower. A metal counts as bonded to O and to H within 2.65 and 2.45 Å for In, 2.75 and 2.45 Å for Hf and 2.5 and 2.25 Å for Zn. A bond to O is broken or made if it passes that by 0.15 Å on both sides. Coordinates are in Å from the O, the vacant site, the H or the middle of two H.", "film's_making": "The film is modelled by 6 cubic and periodic cells of 145 atoms, with no surface and no hydrogen of their own. They're fully oxidised (In at +3, Hf at +4, Zn at +2), so no cation dopes them, and they have no carriers. A learned potential cooled each from a melt, at 30 K/ps from 1,900 to 700 K, at no pressure. Its cations began mixed at random, and cells so small can't show whether they would separate. 1 more of this film's cells was dropped for beginning to crystallise. r²SCAN relaxed the cells to zero pressure, though a cube keeps a shear stress, mostly of 1 to 2 GPa, and aged them: it put a vacancy (neutral, and +2) or a proton at each O, or a hydride beside each metal atom, relaxed, undid that and relaxed again, and kept forms that were over 0.04 eV lower with no O–O or metal–metal bond. A wider search can still find lower ones. A sputtered or ALD film isn't made so, and its structure may differ.", "known_errors": "A random sample of defects was repeated, across some tens of amorphous oxides of In or Sn with various other cations. At the same structures, 34 r²SCAN levels differed in VASP by 0.03 eV, and 70 formation energies by 0.05 (root mean squares; 2 and 4% of the gap). From each method's conduction edge, 136 levels lay on average 0.53 eV higher in r²SCAN than in the RPA with G₀W₀'s edge, and 0.38 higher in HSE06 (20 and 14% of G₀W₀'s gap). DD-PBE0's and HISS's differed from the RPA's by 2 and 4% of it (root mean squares), though their gaps are 19 and 23% wider. None of those was a one-electron level, or that of a hydroxyl's own search. The following tests are of the same methods in amorphous In–Ga–Zn oxides, and not in this film. At 34 sites r²SCAN's search was repeated with twice the effort and another seed. Of their 60 forms, 49 kept their energy within 0.05 eV. Seven came out lower, by up to 0.4 eV (about 30% of r²SCAN's gap), and four higher, by up to 0.75. Forms in five compositions were relaxed again in cells eight times as large, in r²SCAN at the lower cutoff and with no new search. Some bare vacancies then gave their electrons to the band, and fell by 0.4 to 1.5 eV (30% of r²SCAN's gap or more), so the small cell can hold forms that a film wouldn't. They were all three neutral ones whose filled level lay within 0.3 eV of the conduction edge, three of 13 from there to 0.7, and seven of nine at +1 within 0.6, but none of 13 deeper forms. With electrons kept at the defect, 39 levels moved by 0.05 eV (root mean square; 4% of that gap), and 81 formation energies by 0.06, but 20 others, in which more than five atoms move over 0.5 Å, by 0.18 (15%). Where the ionised vacancy barely stays at its site, how far it settles depends on the search. ", "lab_check": "Nothing that this method gives for defects in this film has been checked against measurements. Against six measured amorphous oxides with Sn or Mg, HSE06's gaps were on average 31% too narrow, and HISS's and DD-PBE0's 12 and 15% off (root mean squares). What follows is of the same method in oxides of In, Ga and Zn alone. We found no measured thermodynamic level or formation energy of this defect in an amorphous film, so those and their trends with composition are unchecked. In crystalline ZnO, each method makes the vacancy deep, with no stable +1 charge, as is observed. Its filled level's depth there was 32% (1.0 eV) less than its absorption peak's energy in HSE06, which misses our bar of 0.8 eV, and 9 to 11% less in DD-PBE0 and HISS. With no bar set, 53 neutral vacancies' filled levels in amorphous InGaZnO₄ were compared with the mean optical depths of states in two sorts of transistor, which were put down to vacancies only by comparison with DFT. On average HSE06's were 17 and 31% too shallow, DD-PBE0's 36 and 13% too deep, and HISS's within 15%. HSE06's gap of amorphous InGaZnO₄ is 21% under measured ones, and DD-PBE0's and HISS's are 8 to 9% over.", "cell": {"atoms": "In30 Hf10 Zn20 O85", "side_Å": 12.2, "film's_density_g/cm³": 7.16}, "site": "cell 1, site 80 (In4), an O that was chosen at random, apart from its cell's others", "that_O_in_the_perfect_film": {"its_metals_(and_how_many_O_each_has)": "In at 2.12 Å (6 O), In at 2.20 Å (6 O), In at 2.21 Å (6 O), In at 2.30 Å (6 O)", "Bader_charge_e": -1.28, "electron's_potential_energy_over_the_mean_at_O_eV": -0.07, "atoms_within_3.5_Å_xyz": "O 0.00 0.00 0.00; In 1.15 -1.44 1.04; In -2.15 0.27 0.39; In 0.62 1.89 0.97; In 0.13 0.97 -2.08; O -1.37 1.85 1.60; O -1.79 1.73 -1.37; O 0.77 0.14 2.75; O 1.89 -0.09 -2.15; O 1.11 2.56 -1.05; O -2.24 -0.94 2.16; O -1.23 -0.43 -3.04; O -1.75 -2.81 -0.37; O 1.87 -2.80 -0.46; O 3.33 -0.78 0.69"}, "cell's_gap_eV": {"r²SCAN": 1.52, "HSE06": 2.61, "DD-PBE0": 3.32, "HISS": 3.49, "HSE06, relaxed": 2.67}, "calculated_static_permittivity_in_the_correction": 17.2, "charges": [{"charge": "+2", "starting_structures": "28, of which 1 went to another place or bonding", "film's_change": {"furthest_move": "O by 1.32 Å", "move_over_0.5_Å": "8 O, 7 Zn, 2 Hf and 2 In", "bonds_broken": "3 In–O, 3 Hf–O and 8 Zn–O", "bonds_made": "3 In–O, 1 Hf–O and 7 Zn–O"}, "atoms_within_3.5_Å_xyz": "O 1.10 -0.78 -1.35; O 0.58 -0.14 2.07; In 0.55 1.84 1.08; In 1.18 -1.81 0.86; In -0.03 0.79 -2.21; O -1.85 1.33 -1.30; O 0.92 2.27 -1.00; O -1.50 1.74 1.44; In -2.69 0.31 0.45; O -1.57 -2.81 -0.11; O -2.35 -0.91 2.09; In 3.14 -0.11 -1.39; O 3.28 -0.85 0.62", "formation_energy_eV": {"r²SCAN": 3.08, "HSE06": 3.12, "DD-PBE0": 3.79, "HISS": 4.11, "HSE06, relaxed": 3.16}, "of_which_the_images'_correction_in_r²SCAN_eV": 0.34}, {"charge": "+1", "starting_structures": "5, of which 3 gave electrons to the conduction band", "trapped_electrons": {"of_the_highest_filled_level": "In with 4 O has 33% (and gains 0.49 e)"}, "film's_change": {"furthest_move": "Zn by 1.02 Å", "move_over_0.5_Å": "4 Zn and 4 O", "bonds_broken": "1 In–O and 5 Zn–O", "bonds_made": "1 In–O and 5 Zn–O"}, "trapped_electrons'_Kohn–Sham_level_eV": {"r²SCAN": -0.63, "HSE06": -1.13, "DD-PBE0": -1.81, "HISS": -1.65, "HSE06, relaxed": -1.19}, "formation_energy_eV": {"r²SCAN": 3.81, "HSE06": 3.82, "DD-PBE0": 4.16, "HISS": 4.64, "HSE06, relaxed": 3.84}, "of_which_the_images'_correction_in_r²SCAN_eV": 0.12}, {"charge": "0", "starting_structures": "35, of which 6 gave electrons to the conduction band", "trapped_electrons": {"of_the_highest_filled_level": "In with 3 O has 30% (and gains 0.86 e), In with 5 O has 6% (and gains 0.22 e)", "closest_of_those_metals": "In–In at 3.13 Å, against 3.37 in the perfect film"}, "film's_change": {"furthest_move": "O by 1.53 Å", "move_over_0.5_Å": "6 O, 6 Zn, 1 Hf and 2 In", "bonds_broken": "3 In–O, 1 Hf–O and 8 Zn–O", "bonds_made": "2 In–O, 1 Hf–O and 6 Zn–O"}, "atoms_within_3.5_Å_xyz": "In 1.08 -1.18 1.06; In 0.57 1.90 0.89; O 1.35 -0.73 -1.72; In 0.08 0.82 -2.24; O -1.73 1.34 -1.26; In -2.56 0.29 0.49; O -1.41 1.75 1.53; O 1.00 2.44 -1.15; O 0.73 0.16 2.85; O -2.24 -0.90 2.16; O -1.66 -2.88 -0.05", "trapped_electrons'_Kohn–Sham_level_eV": {"r²SCAN": -0.59, "HSE06": -1.09, "DD-PBE0": -1.76, "HISS": -1.52, "HSE06, relaxed": -1.14}, "formation_energy_eV": {"r²SCAN": 3.28, "HSE06": 2.98, "DD-PBE0": 3.0, "HISS": 3.39, "HSE06, relaxed": 2.96}}], "level_(+2/0)_from_the_conduction_edge_eV": {"r²SCAN": 0.1, "HSE06": -0.07, "DD-PBE0": -0.4, "HISS": -0.36, "HSE06, relaxed": -0.1}, "stable_charge_at_the_conduction_edge,_before_any_hop": {"r²SCAN": "+2", "HSE06": "0", "DD-PBE0": "0", "HISS": "0", "HSE06, relaxed": "0"}, "those_methods_agree_on_it": false, "levels_with_every_charge_at_the_chosen_site_eV": {"(+2/+1)": {"r²SCAN": 0.73, "HSE06": 0.69, "DD-PBE0": 0.37, "HISS": 0.53, "HSE06, relaxed": 0.68}, "(+1/0)": {"r²SCAN": -0.53, "HSE06": -0.84, "DD-PBE0": -1.16, "HISS": -1.25, "HSE06, relaxed": -0.88}}, "correlation_energy_U_there,_the_second_electron's_level_less_the_first's_eV": {"r²SCAN": -1.26, "HSE06": -1.53, "DD-PBE0": -1.54, "HISS": -1.79, "HSE06, relaxed": -1.56}, "notes": ["At charge +2, the film doesn't go back once the defect is undone, but in r²SCAN stays 0.05 eV over where it began.", "At charge 0, the film doesn't go back once the defect is undone, but in r²SCAN stays 0.11 eV over where it began."], "note_on_the_runs": "A run of rough relaxations has up to four, with the time of all and the steps of the longest.", "run_times": ["rough r²SCAN relaxations of a search, in our DFT code, 36 runs (144 to 145 atoms): 49 to 2,236 s each on 4 vCPUs (AMD EPYC, AMD EPYC 9755, Intel Xeon).", "relaxations with a learned potential, and not DFT, 2 runs (144 atoms): 6 to 7 s each on one shared H100.", "r²SCAN relaxation and single point, in our DFT code, 6 runs (144 to 145 atoms): 285 to 665 s each on 8 vCPUs (AMD EPYC, AMD EPYC 9755, Intel Xeon).", "single points in HSE06, DD-PBE0, HISS, with the search for lower states, in our DFT code, 3 runs (144 to 145 atoms): 41 to 111 s each on one H100.", "HSE06 relaxation and single point, in our DFT code, 4 runs (144 to 145 atoms): 22 to 49 s each on one H100.", "single points in HSE06, DD-PBE0, HISS, with the search for lower states, in our DFT code (144 atoms): 1,343 s on 16 vCPUs (Intel Xeon).", "the molecule O₂ in each method, in our DFT code (2 atoms): 559 s on 8 vCPUs (Intel Xeon).", "r²SCAN force constants by finite differences, in our DFT code (145 atoms): 235 s on 8 vCPUs (AMD EPYC 9755).", "single points in r²SCAN, HSE06, DD-PBE0, HISS, with the search for lower states, in our DFT code (145 atoms): 115 s on one H100.", "single points in HSE06, with the search for lower states, in our DFT code (145 atoms): 39 s on one H100."]}